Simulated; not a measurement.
{"material": "amorphous Ge₄₄As₂₁Se₃₅", "family": "infrared chalcogenide glasses", "design": {"base": "Ge", "second": "Se", "second_percent": 35, "third": "As", "third_percent": 21, "fourth": null, "fourth_percent": 0}, "nominal_atomic_percent": {"As": 21.0, "Ge": 44.0, "Se": 35.0}, "method": "One cell of this glass, which learned potentials quenched from the melt and DFT then relaxed. One cell's values scatter about the glass's. The melts were cooled under a load, which was chosen to bring six trial glasses near their measured densities. So fast a quench leaves more disorder than a real glass has, and the composition may really crystallise or unmix. VASP then calculated the cells in r²SCAN+rVV10 at one k-point, without spin. A cell counts as relaxed if no force is over 0.15 eV/Å. A learned potential proposes how the ions follow a strain or a field, and directions in which it slides are pinned. That can leave one cell's modulus a fifth too high. The moduli are Voigt's averages, an upper bound. Neighbours are counted within 0.4 Å of the sum of their covalent radii but not across four-membered rings, and their means are over the atoms. The mean bond length averages each kind of bond's median. The formation energy is from the elements' crystals and molecules, whose runs had their own cutoff and k-meshes, with no correction. The electrons' responses are plain r²SCAN's. The spectrum is of independent electrons on a finer mesh, with the empty bands raised by HSE06's shift. Tauc's line is fitted where α is 100,000 to 400,000 per cm. The index is at 1550 nm, from that spectrum alone. The index leaves out the defects' absorption, below the Tauc gap or under 0.25 eV in r²SCAN. A nearly gapless cell's index can be a fifth from the others'.", "check_against_measurements": {"summary": "Against measurements on chalcogenide films and glasses, this method's mean error, and its root-mean-square error in a change, were: density 3% low and 4% (32 cases, and 1 with no value); Young's modulus 14% low and 20% (32 cases); index 7% high and 11% (18 cases); dielectric constant κ 4% high and 24% (8 cases, and 2 with no value); Tauc gap 22% low and 29% (27 cases). Over amorphous materials of all sorts, they were 1% high and 2% for 50 bond lengths, and 1% high and 13% for 53 coordination numbers. Between like materials the Tauc gap did no better than predicting no change. There were too few cases to judge dielectric constant κ. No formation energy or thermal conductivity was compared.", "properties": {"density": {"bar": "met", "least_change_taken_as_resolved": "10%"}, "Young's modulus": {"bar": "missed, with an error in a change of 20%, against a bar of 13% and 44% for predicting no change", "least_change_taken_as_resolved": "22%"}, "refractive index": {"bar": "missed, with an error in a change of 11%, against a bar of 3.5% and 22% for predicting no change", "least_change_taken_as_resolved": "13%"}, "mean bond length": {"bar": "missed, with an error in a change of 2.7% among films, against a bar of 2% and 22% for predicting no change", "least_change_taken_as_resolved": "4%"}, "mean coordination number": {"bar": "missed, with an error in a change of 13% (15% among films), against a bar of 10% and 69% for predicting no change", "least_change_taken_as_resolved": "17%"}}, "failed": {"Tauc gap, between like materials": "an error in a change of 29%, against a bar of 9% and 24% for predicting no change"}}, "atoms_in_the_cell": {"As": 20, "Ge": 43, "Se": 34}, "density_g_per_cm3": 4.803, "youngs_modulus_gpa": 30.918, "mean_coordination": 3.072, "mean_bond_length_angstrom": 2.451, "formation_energy_ev_per_atom": -0.053, "static_dielectric_constant": 15.748, "refractive_index": 3.555, "tauc_gap_ev": 0.943, "bulk_modulus_gpa": 25.401, "shear_modulus_gpa": 11.918, "electronic_dielectric_constant": 10.908, "hse06_gap_between_levels_at_gamma_ev": 1.238, "failures": [], "structure_from_the_learned_potential": {"cubic_cell_side_angstrom": 13.637, "positions_angstrom": {"As": [[7.532, 4.34, 6.521], [8.794, 4.169, 0.26], [13.15, 0.419, 7.787], [9.764, 9.859, 3.155], [6.664, 3.68, 9.956], [3.806, 3.237, 11.718], [7.172, 12.442, 7.388], [11.484, 8.396, 2.108], [3.371, 10.773, 11.612], [5.876, 6.023, 12.173], [13.347, 11.732, 6.889], [0.041, 12.501, 10.937], [6.675, 10.573, 8.985], [4.295, 0.12, 0.791], [7.262, 7.919, 1.643], [2.26, 13.094, 11.862], [5.163, 6.032, 4.438], [3.234, 1.236, 10.367], [7.97, 2.529, 8.173], [6.939, 2.301, 3.393]], "Ge": [[13.217, 8.036, 11.225], [11.432, 12.515, 1.207], [6.566, 10.919, 5.475], [5.509, 0.415, 10.378], [5.778, 5.921, 2.073], [4.343, 9.983, 8.208], [1.396, 5.019, 2.531], [9.981, 2.705, 3.828], [0.184, 13.113, 1.21], [6.038, 9.282, 13.483], [2.823, 6.45, 3.894], [11.013, 0.721, 6.692], [11.004, 10.947, 7.434], [0.624, 1.705, 3.983], [12.077, 4.026, 11.358], [1.649, 9.153, 5.141], [1.971, 0.929, 0.341], [8.382, 11.581, 1.492], [9.57, 12.867, 8.02], [10.003, 9.528, 5.592], [5.23, 2.188, 13.443], [0.539, 2.232, 6.411], [11.671, 11.439, 3.49], [6.1, 0.982, 8.025], [5.237, 0.52, 3.067], [13.094, 4.767, 4.03], [1.643, 3.109, 12.774], [13.327, 10.449, 12.35], [8.623, 3.98, 11.407], [9.588, 6.113, 10.516], [9.282, 10.491, 10.8], [12.893, 4.386, 6.578], [8.01, 6.446, 13.503], [3.563, 8.122, 9.814], [11.299, 6.443, 3.612], [6.643, 5.626, 8.437], [5.57, 11.681, 10.887], [0.806, 5.231, 0.089], [6.602, 3.65, 1.337], [12.956, 9.26, 3.972], [4.454, 1.89, 6.325], [5.688, 3.654, 5.07], [0.833, 11.125, 9.009]], "Se": [[11.812, 5.725, 9.707], [0.817, 10.857, 0.849], [6.449, 11.928, 3.185], [4.192, 6.187, 0.289], [11.576, 7.719, 5.751], [2.697, 8.593, 2.949], [3.823, 0.079, 4.947], [11.018, 10.864, 13.125], [6.977, 1.216, 12.118], [4.426, 9.958, 5.805], [0.939, 8.705, 9.136], [6.095, 8.254, 11.302], [2.382, 2.819, 2.702], [10.703, 3.078, 6.265], [9.312, 5.184, 3.466], [11.088, 9.531, 9.31], [1.533, 6.762, 5.857], [10.397, 13.209, 4.678], [9.442, 12.971, 10.32], [9.706, 7.643, 12.345], [10.381, 2.427, 11.026], [9.454, 0.171, 1.255], [4.449, 6.418, 8.105], [7.041, 11.388, 12.835], [12.356, 2.72, 2.796], [12.09, 4.943, 13.569], [0.661, 13.021, 3.541], [1.576, 6.9, 12.223], [8.445, 7.19, 8.74], [0.335, 2.743, 10.812], [7.745, 8.893, 5.994], [3.821, 10.036, 0.21], [2.606, 3.003, 7.292], [3.039, 12.034, 8.52]]}}, "structure_relaxed_by_dft": {"cubic_cell_side_angstrom": 13.619, "positions_angstrom": {"As": [[7.493, 4.548, 6.518], [8.737, 4.129, 0.331], [13.031, 0.327, 7.697], [9.965, 9.542, 3.193], [6.636, 3.652, 9.906], [3.811, 3.361, 11.588], [7.075, 12.318, 7.162], [11.715, 8.088, 2.261], [3.498, 10.873, 11.718], [5.986, 6.116, 12.174], [13.378, 11.674, 6.788], [0.093, 12.551, 10.784], [6.749, 10.591, 8.955], [4.163, 0.339, 0.746], [7.295, 7.953, 1.755], [2.285, 13.172, 11.762], [5.007, 6.217, 4.423], [3.3, 1.287, 10.28], [8.036, 2.649, 8.107], [6.781, 2.499, 3.423]], "Ge": [[13.173, 8.087, 11.292], [11.412, 12.526, 1.046], [6.536, 10.486, 5.141], [5.598, 0.485, 10.361], [5.66, 6.051, 2.055], [4.427, 9.859, 8.361], [1.279, 5.016, 2.586], [9.93, 2.558, 3.587], [0.195, 13.121, 1.057], [6.18, 9.379, 13.567], [2.6, 6.555, 3.947], [10.918, 0.544, 6.498], [11.037, 10.78, 7.29], [0.751, 1.61, 3.946], [12.02, 4.006, 11.247], [1.55, 9.034, 5.786], [1.869, 1.042, 0.171], [8.366, 12.019, 1.513], [9.46, 12.648, 7.814], [10.12, 9.139, 5.631], [5.183, 2.352, 13.372], [0.546, 2.084, 6.36], [11.735, 11.309, 3.242], [6.226, 0.965, 7.974], [5.101, 0.77, 2.994], [13.028, 4.597, 4.107], [1.639, 3.261, 12.659], [13.335, 10.499, 12.176], [8.539, 3.91, 11.453], [9.508, 6.055, 10.586], [9.413, 10.476, 10.772], [12.798, 4.176, 6.592], [8.086, 6.469, 13.608], [3.537, 8.088, 10.033], [11.27, 6.266, 3.838], [6.521, 5.647, 8.499], [5.711, 11.734, 10.911], [0.709, 5.29, 0.159], [6.499, 3.796, 1.365], [13.136, 9.253, 3.972], [4.478, 1.95, 6.377], [5.588, 3.834, 5.125], [0.947, 11.122, 8.91]], "Se": [[11.642, 5.658, 9.593], [0.894, 10.875, 0.634], [6.409, 12.399, 2.857], [4.176, 6.318, 0.173], [11.156, 7.054, 6.104], [2.147, 8.826, 3.243], [3.862, 0.142, 4.961], [11.054, 10.746, 13.038], [6.966, 1.237, 12.207], [4.397, 9.497, 6.014], [1.08, 8.693, 9.147], [6.244, 8.354, 11.403], [2.456, 2.912, 2.773], [10.58, 2.906, 6.066], [9.306, 5.059, 3.32], [11.164, 9.48, 9.245], [1.46, 6.553, 6.021], [10.35, 12.952, 4.491], [9.447, 12.902, 10.142], [9.784, 7.601, 12.416], [10.335, 2.365, 11.041], [9.591, 0.433, 0.894], [4.297, 6.378, 8.223], [7.31, 11.389, 12.804], [12.441, 2.589, 2.759], [12.012, 4.784, 13.507], [0.848, 12.946, 3.359], [1.239, 7.469, 13.036], [8.316, 7.188, 8.893], [0.434, 3.024, 10.595], [7.835, 8.716, 6.199], [3.994, 10.224, 0.365], [2.543, 2.976, 7.326], [3.17, 11.981, 8.478]]}}, "run_times": ["melt and quench on a learned NEP in LAMMPS, and an anneal on PET-MAD-S 1.6, 6 runs (97 to 103 atoms): 1,204 to 1,380 s each on 4 vCPUs (AMD EPYC).", "r²SCAN+rVV10 relaxation in VASP, 6 runs (97 to 103 atoms): 584 to 1,881 s each on 16 vCPUs (AMD EPYC, Intel Xeon).", "r²SCAN response to a field in VASP, 3 runs (97 to 103 atoms): 1,419 to 3,428 s each on 16 vCPUs (AMD EPYC).", "r²SCAN+rVV10 force constants in VASP, 3 runs (97 to 103 atoms): 462 to 788 s each on 16 vCPUs (AMD EPYC).", "r²SCAN+rVV10 elastic constants in VASP, 6 runs (97 to 103 atoms): 739 to 1,298 s each on 16 vCPUs (AMD EPYC).", "HSE06 levels in VASP, 4 runs (97 to 103 atoms): 108 to 204 s each on 16 vCPUs (AMD EPYC, Intel Xeon).", "r²SCAN optical spectrum in VASP, 4 runs (97 to 103 atoms): 313 to 498 s each on 16 vCPUs (AMD EPYC, Intel Xeon).", "r²SCAN response to a field in VASP, with no result: 144 s on 16 vCPUs (AMD EPYC)."]}